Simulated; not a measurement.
{"formula": "NdBi2O4Br", "space_group": "P4/mmm", "property": "point defect", "of": {"defect": "Sn on Bi's site"}, "method": {"name": "r²SCAN supercell at one k-point, searched from several starting structures in PBEsol, relaxed in VASP, given its energies by single points in our DFT code, corrected for its size, and set against HSE06's band edges", "program": "VASP 6.6.1 for the supercells' structures, with our DFT code for their energies, our DFT code for the band edges and the permittivity, and pydefect 0.10.1 for the correction", "known_error": "Twenty donors' levels were 0.15 eV from measured ones on average, but the seven deeper than 0.1 eV were 0.4 off and the worst 1.4; formation energies were 0.5 eV off for Schottky and Frenkel pairs, nearly all in halides, and a like calculation of neutral oxygen vacancies was 0.8 eV off. All those tests but the oxygen vacancies' had VASP's energies for the supercells, and not our DFT code's. The cells weren't relaxed again in our DFT code, which would usually change the energies only slightly. A capture's relaxation and emission peak are more sensitive to that."}, "notes": ["Charges from +1 to −1 were calculated, in a supercell of 64 atoms whose images lie 11.2 Å apart. There, at one mean-value k-point, away from Γ, VASP relaxed eight defect structures with PBEsol, and then, with r²SCAN, the best at each charge that the defect held. A relaxation stops, often at its first step in the second functional, once it is predicted to gain under 4 meV more in the first or 8 meV in the second, and that gain is counted. One that runs out of steps may have up to 50 meV left. The size correction (after Kumagai and Oba) uses a static permittivity of 15 to 35 by axis.", "The competing phases have Nd only as trivalent, so a real phase with another valence could raise the defect's least cost.", "Br₂ and O₂ are taken as no richer than at 1000 K and 1 bar, and all else is at 0 K.", "Only the nearest neighbours are listed, so longer bonds may be left out.", "The remaining notes are on the crystal's structure and ground state.", "Nd is calculated as trivalent, with its 4f electrons held in the core, so their moment and levels are left out. Its PAW file is pslibrary's, regenerated with an added f projector that was set by agreement with VASP.", "The gap in r²SCAN is typically 20 to 30% too narrow, by our tests.", "With spin–orbit coupling a gap in r²SCAN is usually too narrow, so it needn't be nearer the real one than the gap without.", "The ground state's values with spin–orbit coupling are our DFT code's without it, plus the changes that VASP finds in r²SCAN, since our DFT code can't add it with our PAW files that hold 4f electrons in the core."], "caution": "The crystal's structure or ground state is in some doubt; see the notes after the results.", "values": {"host_band_gap_eV": 2.14, "stable_charges": [1, 0, -1], "transition_levels": [{"charges": "+1/0", "above_valence_band_eV": 1.28, "below_conduction_band_eV": 0.85}, {"charges": "0/-1", "above_valence_band_eV": 1.61, "below_conduction_band_eV": 0.53}], "formation_energy_with_fermi_level_at_valence_band_top_eV": {"+1": 0.21, "0": 1.49, "-1": 3.1}, "formation_energy_with_fermi_level_in_mid_gap_eV": 1.28, "growth_for_these_energies": {"favours_the_defect": "most", "chemical_potentials_from_elements_at_0_K_eV": {"Sn": -0.92, "Bi": 0.0}, "in_equilibrium_with": ["elemental Bi", "solid NdOBr from the Materials Project", "solid BiOBr from the Materials Project", "solid Nd₂Sn₂O₇ from the Materials Project"]}, "unpaired_electrons": {"+1": 0, "0": 1, "-1": 0}, "capture_of_a_carrier": {"charge_before": -1, "captures": "hole", "zero_phonon_line_eV": 1.61, "relaxation_energy_eV": 0.83, "mean_phonon_energy_meV": 41, "huang_rhys_factor": 20.4, "classical_barrier_to_nonradiative_capture_eV": 0.18, "emission_peak_if_radiative_eV": 0.78, "emission_width_at_300_K_eV": 0.53}}, "structure": {"cell": {"a": 3.945, "c": 9.344}, "sites": [["Nd", "1a", 0, 0, 0], ["Bi", "2h", 0.5, 0.5, 0.272], ["O", "4i", 0, 0.5, 0.1571], ["Br", "1b", 0, 0, 0.5]], "relaxed_in": "r²SCAN", "starting_structure": "a measured one from the Crystallography Open Database"}, "ground_state": {"method": "r²SCAN", "program": "our DFT code", "energy_above_hull_meV_per_atom": 0, "magnetic_order_without_4f_moments": "none"}, "notes_on_the_results": {"notes": ["Aligned by the mean electrostatic potential, HSE06's valence-band top lies 0.41 eV below r²SCAN's, and its conduction-band bottom 0.12 eV above r²SCAN's, whose gap is 1.61 eV with the supercell's settings. These values leave out spin–orbit coupling, which narrows the ground state's gap by 0.17 eV. The 4f electrons of Nd are held in the core, so any band edge, level or trapping that they would bring is left out. Unless it is said below, a deep level stays put while those edges move, so its depth changes by that edge's shift.", "The formation energies and levels are from single points in our DFT code with r²SCAN, at the same k-point, on the structures that VASP relaxed: the perfect cell's and the defect's at charges of +1, 0 and −1. The elements' energies are our DFT code's too, as the chemical potentials are. The structures, the spins, the orbitals that decide which states count and the relaxation that follows a capture are VASP's. So are r²SCAN's own gap and band edges above. Our DFT code holds the 4f electrons of Nd in the core too, with an f projector that was set by agreement with VASP.", "At a charge of −1, it has 4 O at 2.28 Å, where Bi had 4 O at 2.25 Å. At a charge of 0, with one unpaired electron and 45% of the atoms' spin on one Sn, it has 4 O at 2.14 Å, where Bi had 4 O at 2.25 Å. At a charge of +1, it has 4 O at 2.04 Å, where Bi had 4 O at 2.25 Å, and lies 0.4 Å off the site.", "At a charge of −1 the defect can capture a hole from the valence-band top, which frees 1.61 eV. The atoms then move, by 2.9 amu^½ Å in mass-weighted distance, and give 0.83 eV to phonons, so the emission peaks at 0.78 eV. Of that relaxation, 0.27 eV is the correction for the cell's size, mostly for the ions' polarisation beyond it. The motion and its forces are only those within the cell. By the forces that set off that motion, the phonons' mean energy is 41 meV, and so the Huang–Rhys factor is 20. That makes the band 0.43 eV wide at half its height in the cold, and 0.53 eV at 300 K. The two states' parabolas cross 0.18 eV up, which is the classical barrier to capture without light. Any error in HSE06's gap passes into these energies. Stiff modes rule the phonons' mean energy, so the Huang–Rhys factor is a lower bound. In our tests in GaN, this method's emission peaks were 0.15 to 0.9 eV too low.", "The remaining notes are on the crystal's structure and ground state.", "The ground state's band edges weren't searched for again with spin–orbit coupling, so its gap with that may be too wide."]}, "run_times": {"this_property": ["Our DFT code, r²SCAN single point, 2 runs (8 atoms): 5 s (64 k-points) and 6 s (256 k-points) on 4 vCPUs (Intel Xeon).", "Our DFT code, HSE06 single point with band energies (8 atoms, 64 k-points, bands at 1 k-point): 20 s on 16 vCPUs (Intel Xeon).", "Our DFT code, r²SCAN single point with band energies (8 atoms, 128 k-points, bands at 4 k-points): 5 s on 4 vCPUs (AMD EPYC).", "Our DFT code, r²SCAN DFPT Γ-point phonons, permittivity and Born charges with their ground state (8 atoms, 100 k-points, 400-point k-mesh for the field's response in a reduced basis, 1,176-point k-mesh for the sum of the electric susceptibility): 61 s on 16 vCPUs (AMD EPYC).", "pydefect, finite-size charge corrections, 8 runs: 2 to 4 s each on 4 vCPUs, summing to 23 s.", "Our DFT code, r²SCAN single point, 4 runs (64 atoms, 1 k-point): from 10 s to 19 s (spin-polarised) on 16 vCPUs (Intel Xeon), summing to 51 s.", "Its runs, timed or not, include those on the perfect crystal, and any on an element, but not those behind its hull of competing phases."]}}